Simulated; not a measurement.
{"formula": "C20H32CoN10O8", "space_group": "P-1", "property": "Bader charges", "method": {"name": "r²SCAN+rVV10, with Bader's analysis of the density", "program": "our DFT code", "known_error": "In our tests on over 100 crystals, our DFT code's and VASP's mean charges of an element differed by 0.01 e in the median, and by about 0.3 e at most, in perchlorates, where our DFT code's match a calculation with all the electrons."}, "notes": ["Sites are numbered by element in the order of the structure's list, and are given only where an element's atoms differ by 0.05 e or more.", "A Bader charge is not an oxidation state: in a salt it's usually smaller, and in an alloy it also counts how the atoms share the space.", "Our own script averages the atoms' charges, and gives any maximum of the density on a bond between two like atoms of a non-metal or metalloid to those atoms.", "The remaining notes are on the crystal's structure and ground state.", "Without a U, the gap in r²SCAN+rVV10 of a compound with moments on an open d shell can be several times too narrow.", "r²SCAN+rVV10 can choose the wrong magnetic order, or give one to a crystal that really has none."], "caution": "Some of these results are doubtful; see the notes after them.", "structure": {"cell": {"a": 8.536, "b": 8.427, "c": 9.419, "alpha": 103.2, "beta": 97.06, "gamma": 100.38}, "sites": [["Co", "1a", 0, 0, 0], ["C", "2i", 0.064, 0.6576, 0.7929], ["C", "2i", 0.1292, 0.5259, 0.8139], ["C", "2i", 0.1751, 0.7212, 0.0223], ["C", "2i", 0.2568, 0.1542, 0.2764], ["C", "2i", 0.2797, 0.4686, 0.0416], ["C", "2i", 0.3761, 0.1082, 0.087], ["C", "2i", 0.4376, 0.5513, 0.4854], ["C", "2i", 0.4634, 0.5231, 0.0696], ["C", "2i", 0.4894, 0.2628, 0.4839], ["C", "2i", 0.4951, 0.1646, 0.2093], ["O", "2i", 0.0312, 0.1885, 0.5117], ["O", "2i", 0.078, 0.0914, 0.82], ["O", "2i", 0.1659, 0.8321, 0.3642], ["O", "2i", 0.2154, 0.9207, 0.6037], ["N", "2i", 0.093, 0.7794, 0.9243], ["N", "2i", 0.1161, 0.8547, 0.4859], ["N", "2i", 0.1991, 0.5687, 0.9608], ["N", "2i", 0.2277, 0.102, 0.1302], ["N", "2i", 0.4164, 0.1925, 0.3287], ["H", "2i", 0.0005, 0.6726, 0.6922], ["H", "2i", -0.0021, 0.1308, 0.761], ["H", "2i", 0.1265, 0.0217, 0.7464], ["H", "2i", 0.1293, 0.4075, 0.7398], ["H", "2i", 0.1674, 0.1614, 0.3479], ["H", "2i", 0.2172, 0.7834, 0.1377], ["H", "2i", 0.2396, 0.339, 0.9778], ["H", "2i", 0.2337, 0.4792, 0.1458], ["H", "2i", 0.3428, 0.533, 0.5525], ["H", "2i", 0.3773, 0.508, 0.3698], ["H", "2i", 0.3872, 0.0717, 0.972], ["H", "2i", 0.3749, 0.8129, 0.7769], ["H", "2i", 0.3932, 0.2406, 0.5482], ["H", "2i", 0.4192, 0.8055, 0.4886], ["H", "2i", 0.4892, 0.5371, 0.8482], ["H", "2i", 0.4994, 0.6582, 0.1187]], "relaxed_in": "r²SCAN+rVV10", "starting_structure": "a measured one from the Crystallography Open Database"}, "values": {"mean_charges_e": null}, "ground_state": {"method": "r²SCAN+rVV10", "program": "our DFT code", "energy_above_hull_meV_per_atom": 274, "magnetic_order": "ferromagnetic", "kind_of_order_is_decided_in_this_method": false}, "notes_on_the_results": {"notes": ["A run for this analysis departs from the ground state's: a moment differs by 2.00 μB. So one of the two isn't converged, or they are in different states. For that reason its figures, which follow, don't count as the crystal's values.", "Bader charges, in e, as each element's mean: Co +1.25, C +0.44, O −0.75, N −0.88 and H +0.15.", "Where an element's atoms differ, their charges by site are: C1 +0.41, C2 +0.34, C3 +1.06, C4 +1.06, C5 +0.34, C6 +0.43, C7 +0.02, C8 +0.02, C9 +0.35, C10 +0.34, O1 −0.58, O2 −1.24, O3 −0.60, O4 −0.59, N1 −1.29, N2 +0.88, N3 −1.34, N4 −1.31, N5 −1.34, H1 +0.10, H2 +0.62, H3 +0.63, H4 +0.15, H5 +0.18, H6 +0.15, H7 +0.10, H8 +0.05, H9 +0.01, H10 +0.01, H11 +0.09, H12 +0.14, H13 +0.05, H14 +0.11, H15 +0.02 and H16 +0.01.", "The atoms' regions have mean volumes, in Å³, of: Co 9.9, C 9.3, O 16.2, N 10.6 and H 5.6. They leave out 4% of the cell, where the density is under 0.001 electrons per bohr³.", "The remaining notes are on the crystal's structure and ground state.", "Its volume ends 6% smaller than in the measured structure from which it began. The calculation leaves out thermal and zero-point expansion.", "The magnetic order is undecided, since the lowest states are too close to rank with confidence. The spins lie 8.4 Å or more apart and hardly couple, so they would be paramagnetic at all but the lowest temperatures.", "With one of its ions in another spin state, the crystal lies lower than in the state to which the values belong."]}, "run_times": {"this_property": ["Our DFT code, r²SCAN+rVV10 single point with Bader charges (71 atoms, 72 k-points, spin-polarised): 5.3 min on 16 vCPUs (AMD EPYC)."]}}